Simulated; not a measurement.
{"formula": "ZnPt2RhO6", "space_group": "Cmmm", "property": "magnetic ordering temperature, exchange couplings and magnons", "method": {"name": "r²SCAN linear response, with a classical Monte Carlo", "program": "The DFT code and UppASD 6.0.2"}, "notes": ["These values belong to the calculated collinear order, which may well not be the real one, and another order would have others.", "The spins are turned slightly, with all the electrons free to relax, and the energy is mapped on E = −Σ J e·e over pairs of unit vectors, so a positive J favours parallel spins.", "The model leaves out anisotropy, which can hold a collinear order against a small gain.", "The Curie–Weiss temperature is much rougher than an ordering temperature, and can have the wrong sign where couplings compete.", "A coupling's neighbours are the number of such pairs that an atom of its first site has, on average.", "The values leave out spin–orbit coupling.", "The remaining notes are on the crystal's structure and ground state.", "Without a U, r²SCAN can turn an insulating oxide or halide with moments into a metal.", "r²SCAN can give a metal moments that are too large, or that the real one lacks, and can choose the wrong order."], "caution": "Some of these results are doubtful; see the notes after them.", "values": {"curie_temperature_K": null, "mean_field_temperature_K": null, "curie_weiss_temperature_K": 21, "model_keeps_the_order": false, "magnon_bandwidth_meV": null, "mean_spins_with_what_they_induce_μB": {"Rh": 0.38}, "chief_couplings": [{"pair": "Rh–Rh", "distance_Å": 3.12, "neighbours": 2, "J_meV": -1.23}, {"pair": "Rh–Rh", "distance_Å": 6.24, "neighbours": 2, "J_meV": -0.85}, {"pair": "Rh–Rh", "distance_Å": 6.89, "neighbours": 8, "J_meV": 0.39}, {"pair": "Rh–Rh", "distance_Å": 7.1, "neighbours": 2, "J_meV": 0.73}, {"pair": "Rh–Rh", "distance_Å": 7.76, "neighbours": 4, "J_meV": 0.31}, {"pair": "Rh–Rh", "distance_Å": 9.36, "neighbours": 2, "J_meV": 2.38}, {"pair": "Rh–Rh", "distance_Å": 15.61, "neighbours": 2, "J_meV": -2.43}]}, "structure": {"cell": {"a": 7.1, "b": 10.022, "c": 3.121}, "sites": [["Zn", "2a", 0, 0, 0], ["Pt", "4f", 0.25, 0.25, 0.5], ["Rh", "2b", 0.5, 0, 0], ["O", "4j", 0, 0.1487, 0.5], ["O", "8p", 0.2067, 0.3719, 0]], "relaxed_in": "r²SCAN", "starting_structure": "a calculated one from the Open Quantum Materials Database"}, "ground_state": {"method": "r²SCAN", "program": "dft", "energy_above_hull_meV_per_atom": 69, "magnetic_order": "ferromagnetic", "kind_of_order_is_decided_in_this_method": false}, "notes_on_the_results": {"notes": ["No d or f shell in it has a moment of over 0.25 μB, so the model takes the atoms with the largest moments for its spins. Such moments needn't act as rigid spins, so its temperatures may be far off.", "An oxide or a halide without a gap is often a false metal, whose couplings can be far from the real crystal's.", "In this calculation it is a metal.", "All of one atom's couplings add up to: Rh +5.43 meV. The model fades them out between 12 and 24 Å, and each sum is of the faded ones, though the chief couplings are given whole.", "Cooled in UppASD, the model ends in a spiral or canted state, 3.1 meV per spin below this order. That gain is 53.6% of the cooled state's energy. In that state the Rh–Rh pairs at 3.12 Å that are parallel in this order have a mean cosine of −0.40, and the Rh–Rh pairs at 15.61 Å that are parallel in this order have a mean cosine of −0.88.", "In a classical Monte Carlo (UppASD) the cooled state orders at 24 K, against 42 K in mean field. Since that state isn't the collinear order that was calculated, neither of its temperatures is given as a value. Couplings from small turns may not hold so far from the calculated order, so they suggest only that turning some spins would lower it. In two directions or three the order has next to no stiffness against a slow twist, since its couplings are weak there, or cancel. The Monte Carlo's figure then rests on what little holds the order together, and on the shape of the sample that was simulated, so it isn't given as a value. Whether and where the real crystal orders would also depend on quantum fluctuations and on the anisotropy, which is left out.", "The response is on a k-mesh of 1,024 points, with a smearing of 0.1 eV.", "A metal's distant couplings converge slowly. In our test on 142 metals of up to 16 atoms, by the force theorem, a k-mesh 1.5 times as fine, with the couplings faded out by 36 Å, changed the mean-field temperature by a median 1%. It changed those stiffnesses and magnon speeds that we would give as values by a median 3%, and one in ten by over 14%, and it reversed the order's stability against small turns in 9 of the metals.", "The remaining notes are on the crystal's structure and ground state.", "The magnetic order is undecided, since the lowest states are too close to rank with confidence."]}, "run_times": {"this_property": ["r²SCAN single point (10 atoms, 144 k-points, spin-polarised, light settings): 8 s on 4 vCPUs (AMD EPYC).", "r²SCAN single point with exchange couplings (10 atoms, 1,024 k-points, spin-polarised): 13 min on 8 vCPUs (Intel Xeon).", "UppASD, classical Heisenberg Monte Carlo temperature scan with the model's ground state (1 spin and 252 couplings per cell, supercells of some thousands of spins): 5.3 min on 2 vCPUs (AMD EPYC).", "Together these used 1.9 vCPU-hours."]}}